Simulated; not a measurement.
{"formula": "RuTeSe", "space_group": "Fdd2", "property": "electric field gradients and quadrupole couplings", "method": {"name": "r²SCAN", "program": "dft", "known_error": "In our tests on 74 crystals, 83 quadrupole couplings of various elements lay typically 10% from the measured ones, and within 25% four times in five, though small ones can be far off."}, "notes": ["The gradients are for atoms at rest. Vzz is the tensor's principal value of largest size. A coupling is the size of eQVzz/h, for the isotope's tabulated quadrupole moment Q (Stone, IAEA, INDC(NDS)-0833, 2021).", "Spin–orbit coupling is left out, which can move the gradients at and beside Te. In our tests it moved some heavy elements' by next to nothing, and Bi's in Bi₂Se₃ by over half."], "caution": "The crystal's structure or ground state is in some doubt; see the notes after the results.", "values": {"sites": {"Ru": {"Vzz_1e21_V_per_m2": -6.79, "asymmetry": 0.58, "Vzz_axis": "at 82° to its shortest bond (to Se)", "isotope": "101Ru", "quadrupole_coupling_size_MHz": 75.6, "highest_NQR_line_MHz": 21.4}, "Te": {"Vzz_1e21_V_per_m2": 36.3, "asymmetry": 0.43}, "Se": {"Vzz_1e21_V_per_m2": 23.4, "asymmetry": 0.24}}}, "structure": {"cell": {"a": 10.287, "b": 12.464, "c": 7.81}, "sites": [["Ru", "16b", 0.0048, 0.2425, 0], ["Te", "16b", 0.1071, 0.0702, 0.5005], ["Se", "16b", 0.1095, 0.0616, 0.999]], "relaxed_in": "r²SCAN", "starting_structure": "a calculated one from the Alexandria database"}, "ground_state": {"method": "r²SCAN", "program": "dft", "energy_above_hull_meV_per_atom": 72, "magnetic_order": "none"}, "notes_on_the_results": {"notes": ["By Löwdin's projections, Ru's d orbitals hold 7.47 electrons, and dxy + dx²−y² − (dxz + dyz)/2 − dz² is −0.13, with z along the axis of Vzz. These counts move charge from anions to cations, so they compare only between sites with like neighbours, and to about 0.03 electron. A positive imbalance makes Vzz more positive, but uneven p orbitals, which aren't counted, often outweigh it.", "The remaining notes are on the crystal's structure and ground state.", "Another structure of this formula, one from the Materials Project in space group P2_13, lies 56 meV per atom below the crystal.", "Without spin–orbit coupling, a narrow gap in r²SCAN of a compound of Sb, Te, Hg or Tl can be too wide as well as too narrow."]}, "run_times": {"this_property": ["r²SCAN single point with electric field gradients (12 atoms, 189 k-points): 28 s on 4 vCPUs (AMD EPYC).", "r²SCAN single point (12 atoms, 189 k-points): 1.9 min on 4 vCPUs (Intel Xeon).", "Together these used 9.4 vCPU-minutes."]}}